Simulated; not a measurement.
{"formula": "CaMnCuGe2", "space_group": "I-4m2", "property": "magnetic ground state among collinear orders", "method": {"name": "r²SCAN", "program": "dft", "known_error": "On metals of V to Ni other than oxides and halides in our tests, it told rightly whether a magnet has a net moment or is an antiferromagnet in 82 of 96, made strong magnets' net moments 14% too large on average, and gave moments to 13 of 22 that have no magnetic order. Its competing phases and elements may have used any of our builds. Put on one zero, their energies agreed within 0.13 meV per atom in nine of ten, but about one magnetic run in fifty ended in another state."}, "notes": ["The moments are spins alone, and a site's is that within a sphere whose radius is about 0.4 of its atom's shortest bond.", "Plain r²SCAN's moments in the antiferromagnetic metals that we tested were about right where the measured ones are large, but 1 to 2 μB too high where those are about 2 μB or less. Plain r²SCAN also gives moments, small or large, to many metals that have no magnetic order."], "caution": "Some of these results are doubtful; see the notes after them.", "structure": {"cell": {"a": 4.145, "c": 10.596}, "sites": [["Ca", "2a", 0, 0, 0], ["Mn", "2c", 0, 0.5, 0.25], ["Cu", "2d", 0, 0.5, 0.75], ["Ge", "4e", 0, 0, 0.3805]], "relaxed_in": "r²SCAN", "starting_structure": "a calculated one from the Alexandria database"}, "values": {"magnetic_order": "antiferromagnetic", "kind_of_order_is_decided_in_this_method": true, "net_moment_μB_per_formula_unit": 0.0, "site_moments_μB": {"Mn": [3.69, -3.69], "Ge": [0.1, -0.1]}, "list_of_orders": [{"order": "the ground state's order (spins opposed in none of the Mn–Mn pairs at 4.16 Å and all at 6.02 Å)", "energy_meV_per_magnetic_atom": -0.2}, {"order": "parallel spins", "energy_meV_per_magnetic_atom": 0}, {"order": "spins opposed in none of the Mn–Mn pairs at 4.16 Å and half at 6.02 Å", "energy_meV_per_magnetic_atom": 8.6}, {"order": "spins opposed in 1/4 of the Mn–Mn pairs at 4.16 Å and 3/4 at 6.02 Å", "energy_meV_per_magnetic_atom": 19.4}, {"order": "spins opposed in all of the Mn–Mn pairs at 4.16 Å and half at 6.02 Å", "energy_meV_per_magnetic_atom": 98}]}, "ground_state": {"method": "r²SCAN", "program": "dft", "energy_above_hull_meV_per_atom": 13}, "notes_on_the_results": {"notes": ["By their coarse meshes of k-points, the list's energies can be several meV off.", "Spins are parallel out to 5.86 Å, and opposed in all of the Mn–Mn pairs at 6.05 Å and in none at 8.29 Å. The spins form alternating (001) layers, 5.3 Å apart.", "This is the lowest state found from six collinear starts. The list's distances and energies, per Mn, are from rougher runs with fewer k-points, on the structure relaxed from parallel spins. With the two compared states relaxed and with the full k-points, this state lies 5.8 meV per Mn below parallel spins. The list leaves out further states, from +58 up."]}}